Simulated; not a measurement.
{"series": "SiH3Cl* → SiH2Cl* + H* on Mo₃Si(110)", "what_changes": "the layer that covers the face", "about": "These values are gathered from the members' own records, and the series may have further members that aren't given here. A pair of members is compared in the methods that have both. The methods disagree on it if two put it in opposite orders, each by more than any stated margin, and it's otherwise too close to tell if one is within that margin. Signs are counted likewise. A percentage is null where the mean size is within the margin. Agreement between methods doesn't show that they're right.", "quantities": [{"quantity": "the top above the free molecule, in eV", "methods_and_checks": ["Plane-wave PAW DFT. rev-vdW-DF2 made the structures and vibrations, from starts that learned potentials proposed, and r²SCAN+rVV10, optB88-vdW and RPBE are single points on those structures. optB88-vdW is close kin to rev-vdW-DF2, so their agreement shows little. RPBE has no dispersion, so it binds large fragments too weakly, to the slab and to each other. A star marks what is adsorbed. Energies are electronic, with no zero-point energy unless they say so. PET-MAD ran with D3 dispersion. A covered cell keeps its whole layer, and no barrier to getting through that is counted. Against 15 barriers of small molecules on Ru, Rh, Ir and NiAl, derived from measurements (three are those of functionals that match molecular beams, one of them RPBE), the mean absolute error was 0.41 eV (46% of the mean size) in rev-vdW-DF2, 0.50 (55%) in r²SCAN+rVV10, 0.35 (39%) in optB88-vdW and 0.16 (18%) in RPBE. On average rev-vdW-DF2 put the 7 from the gas 0.56 eV (77%) too low, the 5 splittings on the surface 0.29 eV (31%) too low and the 3 recombinations 0.28 eV (22%) too high. In rev-vdW-DF2, 29 differences between them of over 0.2 eV (0.87 on average) were 58% off, and 86% had the right sign. So rev-vdW-DF2 missed our pass mark (0.2 eV and 25%, with differences under 50% off and 85% right in sign). RPBE met it. Trends between faces are barely tested. No measured case had a halogen, a precursor or a large ligand, or was on Mo or a silicide. That check is of clean faces. Among spectators only two values were checked, water's binding among O on Ru and CO's barrier to burning among O on Rh (with 0.44 of a layer, against the measured 0.5), and the mean absolute error was 0.18 eV (20% of the mean size) in rev-vdW-DF2, 0.33 (37%) in r²SCAN+rVV10, 0.18 (21%) in optB88-vdW and 0.27 (30%) in RPBE. These are too few for a pass."], "members": [{"member": "none", "rev-vdW-DF2": -1.4, "r²SCAN+rVV10": -1.48, "optB88-vdW": -1.26, "RPBE": -0.73}, {"member": "CO*, 4 in the cell, or 3.0 a nm²", "rev-vdW-DF2": -1.34, "r²SCAN+rVV10": -1.42, "optB88-vdW": -1.21, "RPBE": -0.61}, {"member": "N(CH3)2*, 5 in the cell, or 3.7 a nm²", "note": "Its own record lists doubts. ", "rev-vdW-DF2": -0.95, "r²SCAN+rVV10": -1.15, "optB88-vdW": -0.89, "RPBE": 0.17}, {"member": "PF3*, 5 in the cell, or 3.7 a nm²", "note": "Its own record lists doubts. ", "rev-vdW-DF2": -0.65, "r²SCAN+rVV10": -0.78, "optB88-vdW": -0.56, "RPBE": 0.47}, {"member": "I*, 8 in the cell, or 5.9 a nm²", "note": "Its own record lists doubts. ", "rev-vdW-DF2": 0.49, "r²SCAN+rVV10": 0.48, "optB88-vdW": 0.63, "RPBE": 1.52}, {"member": "Br*, 10 in the cell, or 7.4 a nm²", "note": "Its own record lists doubts. ", "rev-vdW-DF2": 0.59, "r²SCAN+rVV10": 0.6, "optB88-vdW": 0.73, "RPBE": 1.96}, {"member": "Cl*, 12 in the cell, or 8.9 a nm²", "note": "The reactants are still whole on both sides of this saddle, so it only changes how they're bound. Its own record lists doubts. ", "rev-vdW-DF2": 0.87, "r²SCAN+rVV10": 0.9, "optB88-vdW": 0.92, "RPBE": 2.14}, {"member": "Si*, 12 in the cell, or 8.9 a nm²", "rev-vdW-DF2": 0.06, "r²SCAN+rVV10": 0.0, "optB88-vdW": 0.07, "RPBE": 0.6}, {"member": "O*, 23 in the cell, or 17.0 a nm²", "note": "On the lowest proposed path DFT couldn't converge this step's saddle, so the barrier is only an estimate, which may be too high or too low. Its own record lists doubts. ", "r²SCAN+rVV10": 2.6, "optB88-vdW": 1.82, "RPBE": 2.55}, {"member": "F*, 24 in the cell, or 17.7 a nm²", "note": "Its own record lists doubts. ", "rev-vdW-DF2": 2.79, "r²SCAN+rVV10": 3.03, "optB88-vdW": 2.54, "RPBE": 3.73}]}]}